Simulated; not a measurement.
{"title": "Selective deposition: binding and first reactions of Ru(EtCp)₂ [bis(ethylcyclopentadienyl)ruthenium] on β-Si₃N₄(0001) with 6.0 Si–H and 6.0 NH per nm²", "notation": "A star marks what is bound to the surface. EtCp is ethylcyclopentadienyl.", "series": [{"series": "Selective deposition: Ru(EtCp)₂ [bis(ethylcyclopentadienyl)ruthenium] on each surface", "what_changes": "the surface"}, {"series": "Selective deposition: each precursor on β-Si₃N₄(0001) with 6.0 Si–H and 6.0 NH per nm²", "what_changes": "the precursor"}], "method": {"slab": "The slab was cut from the bulk crystal, with five atomic planes. Its lowest layers are held at the bulk's places, and their cut bonds are capped with H. Its top was annealed with the learned potential PET-MAD-S 1.6, and r²SCAN+rVV10 then chose among several forms. For this record DFT relaxed all but the 60 held atoms of the slab's 141 (Si₄₅N₆₀H₃₆), in a periodic cell of 13.16 by 13.16 Å at 120° (1.50 nm²) that is 30 Å high.", "dft": "Plane-wave PAW DFT, with a cutoff of 510 eV (around which the plane waves fade out), the Γ point alone, Gaussian smearing of 0.01 eV and a dipole correction. Each gas is one molecule in a box, at the same cutoff. Structures were converged on r²SCAN+rVV10's own forces, to 0.03 eV/Å unless a doubt says otherwise, by our optimiser, in which a learned potential only chooses the next point. Each energy is then a single point with a search for lower electronic states, magnetic ones included. The values in HSE06-D3(BJ), optB88-vdW, rev-vdW-DF2 and ωB97M-V are such single points on r²SCAN+rVV10's structures, and not those methods' own minima or saddles.", "search_for_poses": "Poses of the whole molecule were proposed by the learned potential PET-MAD-S 1.6.0 and another learned potential, from 240 starts and by brief heating. DFT relaxed 6 of the lowest. The bound state is the lowest that stayed whole, of those and of the reactions' own starts, and a lower one may exist.", "search_for_reactions": "The sorts of reaction were chosen by rule, from the molecule's groups and the face's sites. Each was searched with the potential PET-MAD (PET-MAD-S 1.6, learned from r²SCAN without spin), with D3(BJ) added, from many docked starts at a few sites of each kind and from the lowest poses, by climbing from half-made bonds and by driving them. A second search with a learned potential proposed further paths. DFT followed the likeliest paths of the likeliest sorts, going by their tops and by how firmly their products are held. A product is its own path's, and a lower one may lie at another site. A saddle has a negative curvature in DFT, and was followed down on both sides. No barrier was searched for between the gas, the bound state and a path's own start. A lower path, or another reaction altogether, may exist.", "warnings": "The optimiser's points go through the program's interface for dynamics, which can warn of a trajectory's energy whenever the search jumps to an unrelated structure. A real change of electronic state at a given structure shows against its single point, and is then listed as a doubt.", "states": "All of these are r²SCAN+rVV10's, unless a key names another method. An atom's number is its place in the cell, and a bonded neighbour is any atom within about 1.3 times the sum of the covalent radii, which at a saddle can be a mere contact. Energies count from the surface before the step, with any arriving gas far away. An imaginary wavenumber is from DFT's curvature along a direction that the optimiser's model gave, so its size is a lower limit. A slab's gap and edges are those of the whole thin slab at its k-points, surface states and underside included, so they aren't the material's own. Where a molecule has no bound empty level, its LUMO is a state of its box. The dipole is the whole cell's, and is positive where its positive end is on top. Lists of vibrations hold the other atoms still, and so can give a smaller imaginary one. Positions are those of the molecule and the atoms that hold it, with the vacuum along +z."}, "known_errors": ["This method's transition states missed our check against measurements: r²SCAN+rVV10 put 18 of 19, mostly of small molecules on silicon and metals, lower against the gas than experiments do, and was off by 0.38 eV on average (76% of their mean size, or 3.7 decades in a rate at 250 °C), and rev-vdW-DF2 by 0.30 eV (59%). A second check judged r²SCAN+rVV10's mean errors by pass marks that we fixed beforehand. Its measurements are mostly of small molecules, and its desorptions mostly of weakly bound ones, near 200 K. The 55 free-energy barriers to desorption from metals were 22% off, mostly too high, which passes, but is no better than guessing one value for all (rev-vdW-DF2 was 30% off, mostly too low, and misses). Without Au and Ag r²SCAN+rVV10's error is 32%, which would miss. The 31 on bare oxides and graphite were 18% off, which passes (rev-vdW-DF2 was 29% off, and misses). The 20 prefactors of desorption were 1.5 decades off, mostly too high, which only just passes, but is no better than guessing one value for all. The 16 free-energy barriers to a first reaction on metals were 26% off, mostly too low, which misses (rev-vdW-DF2 was 26% off, mostly too low, and misses). The 14 free-energy barriers to a layer's decomposition on metals were 51% off, mostly too high, which misses, and is no better than guessing one value for all (rev-vdW-DF2 was 50% off, and misses). The worst was four times too high, in a perfect layer that left its fragments no free site, and 3 more layers gave no value. The 10 chances that a precursor reacts at a collision were 4.2 decades off, too high in 8, which misses, and is no better than guessing one value for all (rev-vdW-DF2 was 4.0 decades off, too high in 8, and misses). About half of those references are our estimates from the dose that saturates a face, whereas the calculation is for its best site. The 12 chances that H₂ or CH₄ reacts at a collision with a metal were 1.6 decades off, too high in 12, which passes (rev-vdW-DF2 was 1.0 decades off, too high in 10, and passes). The 43 full layers' densities were 27% off, which misses. On metals the outcome was right for 42 of 43 molecules that react on heating, and 18 of 27 that leave whole, which misses. Another 5 of its slowest cases hadn't ended. No rate was checked for a precursor of Mo, Ru or Hf, on a native oxide, or for any precursor on a layer.", "In r²SCAN+rVV10, 39 bound states moved by 0.02 eV on average (1% of the binding), and by 0.2 eV at most. The tops of 34 fastest reactions moved by 0.11 eV (11% of the barrier): four were lower by 0.1 to 0.5 eV, and three were higher, the worst by 0.8 and 1.2 eV. Once a slower reaction's top fell by 0.5 eV, which made it the fastest. Both searches share their potentials and their rules for sites, so they can miss the same path.", "Outside the rates, energies are electronic ones, extrapolated to no smearing, with no zero-point, thermal or entropy terms and no spin–orbit coupling. They hold for this slab and coverage, and the slab's size wasn't varied for this case.", "The face is one ideal slab, without steps, defects or impurities other than any that its description names, and it carries one such molecule in each cell.", "These are calculated steps on ideal slabs, and no forecast of whether or where a film grows, even where the methods agree. A rule that we built on such steps called 22 of 50 published cases of selective deposition rightly (44%), where always saying “no selectivity” gets 25."], "doubts": ["The crystal's own narrow channels run straight through the slab, to its held back."], "binding": {"value": {"quantity": "adsorption energy, which is negative where it binds. With its sign turned it's the barrier to desorption, if none lies in the way of adsorption", "eV": {"r²SCAN+rVV10": -0.75, "HSE06-D3(BJ)": -0.93, "optB88-vdW": -0.93, "rev-vdW-DF2": -0.68, "ωB97M-V": -0.89}, "agreement": "The slab's 5 methods with dispersion agree on the sign, and span 0.25 eV, or 33% of r²SCAN+rVV10's value."}, "relaxed_poses_above_the_lowest_in_r²SCAN+rVV10_eV": "0.00, 0.01, 0.01, 0.04, 0.04, 0.05. These are the relaxations' own energies, before any search for a lower magnetic state.", "held_by": "no bond or hydrogen bond, going by distances", "shortest_distances_Å": {"its C to the face's H": 2.45}, "states": {"the surface alone": {"bonded_neighbours_Å": {"H127": "N103 1.01", "H140": "Si92 1.48"}, "bader_charges_e": {"H127": 0.39, "H140": -0.72}, "gap_eV": {"r²SCAN+rVV10": 4.58, "HSE06-D3(BJ)": 4.99}, "band_edges_from_the_vacuum_eV": {"r²SCAN+rVV10": {"highest_filled": -5.17, "lowest_empty": -0.59}, "HSE06-D3(BJ)": {"highest_filled": -5.73, "lowest_empty": -0.74}}, "dipole_e_Å": -0.03}, "the free molecule": {"bonded_neighbours_Å": {"Ru142": "10 C at 2.18 to 2.19", "C163": "H172 1.08, C164 1.43, C160 1.43, Ru142 2.18", "H167": "C161 1.09"}, "bader_charges_e": {"Ru142": 0.66, "C163": -0.12, "H167": -0.01}, "homo_lumo_gap_eV": {"r²SCAN+rVV10": 4.27, "HSE06-D3(BJ)": 5.01}}, "the bound molecule": {"bonded_neighbours_Å": {"H127": "N103 1.01", "H140": "Si92 1.48", "Ru142": "10 C at 2.17 to 2.20", "C163": "H172 1.08, C160 1.43, C164 1.43, Ru142 2.17", "H167": "C161 1.09"}, "bader_charges_e": {"H127": 0.4, "H140": -0.72, "Ru142": 0.66, "C163": -0.15, "H167": 0.0, "sum over the atoms from the gas": -0.01}, "gap_eV": {"r²SCAN+rVV10": 4.11, "HSE06-D3(BJ)": 4.73}, "dipole_e_Å": 0.05}}, "vibrations": {"method": "r²SCAN+rVV10, harmonic, with imaginary wavenumbers written as negative", "moving_atoms": "C14H18Ru", "zero_point_energy_less_the_reactants_eV": 0.01, "wavenumbers_per_cm": [3228, 3227, 3216, 3214, 3205, 3203, 3199, 3172, 3101, 3095, 3094, 3089, 3061, 3037, 3023, 3020, 3013, 2970, 1503, 1502, 1493, 1487, 1485, 1484, 1474, 1467, 1418, 1416, 1401, 1396, 1391, 1385, 1383, 1376, 1335, 1329, 1291, 1282, 1246, 1244, 1230, 1219, 1089, 1076, 1073, 1072, 1063, 1058, 1055, 1051, 1035, 1028, 991, 977, 918, 908, 897, 889, 874, 857, 851, 848, 831, 826, 816, 809, 794, 781, 683, 638, 621, 608, 600, 589, 485, 465, 435, 411, 389, 380, 360, 328, 272, 254, 234, 208, 191, 163, 137, 101, 86, 72, 68, 61, 51, 39, 32, 24, 16]}, "positions_Å": "Si92 7.70 1.35 13.00; N103 2.10 -1.05 12.95; H127 2.46 -0.71 13.83; H140 6.79 1.35 14.16; Ru142 4.96 -1.27 17.33; C143 6.58 -2.53 16.63; C144 7.14 -1.40 17.31; C145 8.12 -0.42 16.74; C146 9.56 -0.92 16.83; C147 6.67 -1.45 18.66; C148 5.84 -2.60 18.81; C149 5.78 -3.27 17.55; H150 6.75 -2.79 15.59; H151 7.87 -0.22 15.70; H152 8.02 0.53 17.27; H153 9.66 -1.87 16.30; H154 9.85 -1.09 17.87; H155 10.25 -0.20 16.40; H156 6.92 -0.74 19.44; H157 5.33 -2.91 19.71; H158 5.23 -4.17 17.33; C159 3.51 0.25 17.95; C160 4.19 0.72 16.78; C161 4.95 2.00 16.64; C162 5.55 2.52 17.94; C163 3.92 -0.22 15.74; C164 3.07 -1.26 16.26; C165 2.82 -0.96 17.63; H166 3.51 0.73 18.92; H167 5.74 1.86 15.90; H168 4.28 2.76 16.22; H169 6.19 1.76 18.39; H170 4.77 2.78 18.66; H171 6.14 3.41 17.76; H172 4.29 -0.15 14.72; H173 2.70 -2.12 15.72; H174 2.22 -1.55 18.30"}, "reactions": [{"sort": "exchange of its EtCp with the face's Si–H", "equation": "Si–H* + Ru(EtCp)₂ → Si–Ru(EtCp)* + EtCpH", "reacting_bonds": {"where_the_path's_search_began": "at a SiH bonded to three N, with that group's own hydrogen", "bonds_to_form": ["H139–C143", "Ru142–Si91"], "bonds_to_break": ["Si91–H139"], "bonds_free_to_break_or_stay": ["Ru142–C143", "Ru142–C144", "Ru142–C147", "Ru142–C148", "Ru142–C149"]}, "outcome": "Three saddles were found on the path.", "values": [{"quantity": "barrier, from the bound molecule to the highest saddle", "eV": {"r²SCAN+rVV10": 2.69, "HSE06-D3(BJ)": 2.86, "optB88-vdW": 2.59, "rev-vdW-DF2": 2.58, "ωB97M-V": 3.18}, "agreement": "The slab's 5 methods with dispersion span 0.60 eV, or 22% of r²SCAN+rVV10's value."}, {"quantity": "energy of the highest saddle, from the reactants apart", "eV": {"r²SCAN+rVV10": 1.94, "HSE06-D3(BJ)": 1.93, "optB88-vdW": 1.66, "rev-vdW-DF2": 1.89, "ωB97M-V": 2.29}, "agreement": "The slab's 5 methods with dispersion agree on the sign, and span 0.63 eV, or 32% of r²SCAN+rVV10's value."}, {"quantity": "reaction energy with all the products on the surface, from the reactants apart", "eV": {"r²SCAN+rVV10": 1.46, "HSE06-D3(BJ)": 1.3, "optB88-vdW": 1.14, "rev-vdW-DF2": 1.42, "ωB97M-V": 1.54}, "agreement": "The slab's 5 methods with dispersion agree on the sign, and span 0.40 eV, or 27% of r²SCAN+rVV10's value."}, {"quantity": "reaction energy with the by-product in the gas, from the reactants apart", "eV": {"r²SCAN+rVV10": 1.99, "HSE06-D3(BJ)": 1.8, "optB88-vdW": 1.71, "rev-vdW-DF2": 1.88, "ωB97M-V": 1.99}, "agreement": "The slab's 5 methods with dispersion agree on the sign, and span 0.28 eV, or 14% of r²SCAN+rVV10's value."}, {"quantity": "desorption energy of the by-product, which includes the surface's relaxation afterwards, with no barrier searched for", "eV": {"r²SCAN+rVV10": 0.53, "HSE06-D3(BJ)": 0.5, "optB88-vdW": 0.57, "rev-vdW-DF2": 0.46, "ωB97M-V": 0.44}, "agreement": "The slab's 5 methods with dispersion agree on the sign, and span 0.13 eV, or 25% of r²SCAN+rVV10's value."}], "notes": ["Where two minima follow each other on the path, the saddle between them wasn't located. They can differ in conformation or in bonding."], "states": [{"state": "the path's start", "is": "a minimum", "energy_eV": -0.64, "lengths_Å": {"H139–C143": 3.25, "Ru142–Si91": 4.55, "Si91–H139": 1.47, "Ru142–C143": 2.18, "Ru142–C144": 2.19, "Ru142–C147": 2.18, "Ru142–C148": 2.19, "Ru142–C149": 2.19}, "bonded_neighbours_Å": {"Si91": "H139 1.47, N104 1.72, N94 1.73, N76 1.73", "H139": "Si91 1.47", "Ru142": "10 C at 2.17 to 2.19", "C143": "H150 1.08, C149 1.43, C144 1.43, Ru142 2.18", "C144": "C147 1.43, C143 1.43, C145 1.50, Ru142 2.19", "C147": "H156 1.08, C148 1.43, C144 1.43, Ru142 2.18", "C148": "H157 1.08, C147 1.43, C149 1.43, Ru142 2.19", "C149": "H158 1.08, C148 1.43, C143 1.43, Ru142 2.19"}, "bader_charges_e": {"Si91": 3.13, "H139": -0.72, "Ru142": 0.66, "C143": -0.12, "C144": -0.09, "C147": -0.12, "C148": -0.11, "C149": -0.14, "sum over the atoms from the gas": 0.0}, "gap_eV": {"r²SCAN+rVV10": 4.17, "HSE06-D3(BJ)": 4.78}, "dipole_e_Å": 0.2}, {"state": "saddle 1", "is": "a saddle", "energy_eV": 1.58, "lengths_Å": {"H139–C143": 3.2, "Ru142–Si91": 3.59, "Si91–H139": 1.51, "Ru142–C143": 2.4, "Ru142–C144": 2.91, "Ru142–C147": 2.93, "Ru142–C148": 2.41, "Ru142–C149": 2.2}, "angles_deg": {"Si91–H139–C143": 135, "Ru142–C143–H139": 42, "H139–Si91–Ru142": 12, "C143–Ru142–Si91": 92, "C144–Ru142–Si91": 122, "C147–Ru142–Si91": 138, "C148–Ru142–Si91": 119, "C149–Ru142–Si91": 88}, "imaginary_wavenumber_per_cm": 120, "bonded_neighbours_Å": {"Si91": "H139 1.51, N104 1.72, N94 1.72, N76 1.73", "H139": "Si91 1.51", "Ru142": "8 C at 2.08 to 2.41", "C143": "H150 1.08, C149 1.43, C144 1.45, Ru142 2.40", "C144": "C147 1.38, C143 1.45, C145 1.49", "C147": "H156 1.08, C144 1.38, C148 1.44", "C148": "H157 1.08, C149 1.42, C147 1.44, Ru142 2.41", "C149": "H158 1.08, C148 1.42, C143 1.43, Ru142 2.20"}, "bader_charges_e": {"Si91": 3.11, "H139": -0.69, "Ru142": 0.64, "C143": -0.19, "C144": -0.04, "C147": -0.06, "C148": -0.13, "C149": -0.2}, "gap_eV": {"r²SCAN+rVV10": 1.61, "HSE06-D3(BJ)": 2.59}, "dipole_e_Å": 0.06}, {"state": "intermediate 1", "is": "a minimum", "energy_eV": 1.19, "lengths_Å": {"H139–C143": 2.73, "Ru142–Si91": 2.64, "Si91–H139": 1.61, "Ru142–C143": 2.34, "Ru142–C144": 3.23, "Ru142–C147": 3.6, "Ru142–C148": 3.11, "Ru142–C149": 2.24}, "other_bonds_since_the_reactants": "H139–Ru142 formed"}, {"state": "saddle 2", "is": "a saddle", "energy_eV": 1.56, "lengths_Å": {"H139–C143": 2.36, "Ru142–Si91": 2.59, "Si91–H139": 1.73, "Ru142–C143": 2.28, "Ru142–C144": 3.11, "Ru142–C147": 3.51, "Ru142–C148": 3.09, "Ru142–C149": 2.28}, "angles_deg": {"Si91–H139–C143": 155, "Ru142–C143–H139": 40, "H139–Si91–Ru142": 37, "C143–Ru142–Si91": 110, "C144–Ru142–Si91": 135, "C147–Ru142–Si91": 144, "C148–Ru142–Si91": 127, "C149–Ru142–Si91": 105}, "imaginary_wavenumber_per_cm": 392, "bonded_neighbours_Å": {"Si91": "N104 1.73, N94 1.76, N76 1.77, H139 1.73, Ru142 2.59", "H139": "Ru142 1.60, Si91 1.73", "Ru142": "H139 1.60, C160 2.15, C163 2.17, C164 2.19, C159 2.22, C165 2.24, C143 2.28, C149 2.28, Si91 2.59", "C143": "H150 1.08, C144 1.43, C149 1.44, Ru142 2.28", "C144": "C147 1.40, C143 1.43, C145 1.49", "C147": "H156 1.08, C148 1.40, C144 1.40", "C148": "H157 1.08, C147 1.40, C149 1.42", "C149": "H158 1.08, C148 1.42, C143 1.44, Ru142 2.28"}, "bader_charges_e": {"Si91": 2.78, "H139": -0.41, "Ru142": 0.52, "C143": -0.16, "C144": -0.04, "C147": -0.05, "C148": -0.06, "C149": -0.2}, "gap_eV": {"r²SCAN+rVV10": 1.63, "HSE06-D3(BJ)": 2.43}, "dipole_e_Å": 0.31}, {"state": "intermediate 2", "is": "a minimum", "energy_eV": 1.36, "lengths_Å": {"H139–C143": 2.57, "Ru142–Si91": 2.49, "Si91–H139": 2.05, "Ru142–C143": 2.22, "Ru142–C144": 2.92, "Ru142–C147": 3.35, "Ru142–C148": 3.0, "Ru142–C149": 2.27}, "other_bonds_since_the_reactants": "H139–Ru142 formed"}, {"state": "intermediate 3", "is": "a minimum", "energy_eV": 1.1, "lengths_Å": {"H139–C143": 2.69, "Ru142–Si91": 2.42, "Si91–H139": 1.74, "Ru142–C143": 3.08, "Ru142–C144": 4.05, "Ru142–C147": 4.09, "Ru142–C148": 3.18, "Ru142–C149": 2.24}, "other_bonds_since_the_reactants": "N102–Ru142 and H139–Ru142 formed"}, {"state": "saddle 3", "is": "a saddle", "energy_eV": 1.94, "lengths_Å": {"H139–C143": 1.46, "Ru142–Si91": 2.4, "Si91–H139": 2.8, "Ru142–C143": 2.73, "Ru142–C144": 3.67, "Ru142–C147": 3.9, "Ru142–C148": 3.26, "Ru142–C149": 2.36}, "angles_deg": {"Si91–H139–C143": 126, "Ru142–C143–H139": 33, "H139–Si91–Ru142": 37, "C143–Ru142–Si91": 97, "C144–Ru142–Si91": 114, "C147–Ru142–Si91": 131, "C148–Ru142–Si91": 129, "C149–Ru142–Si91": 106}, "imaginary_wavenumber_per_cm": 720, "bonded_neighbours_Å": {"Si91": "N104 1.75, N94 1.78, N76 1.79, Ru142 2.40", "H139": "Ru142 1.71", "Ru142": "H139 1.71, C164 2.16, C163 2.18, C160 2.22, C165 2.25, C159 2.26, C149 2.36, Si91 2.40, N102 2.43", "C143": "H150 1.08, C144 1.42, C149 1.49", "C144": "C147 1.40, C143 1.42, C145 1.50", "C147": "H156 1.08, C148 1.40, C144 1.40", "C148": "H157 1.08, C147 1.40, C149 1.42", "C149": "H158 1.08, C148 1.42, C143 1.49, Ru142 2.36"}, "bader_charges_e": {"Si91": 2.37, "H139": 0.03, "Ru142": 0.4, "C143": -0.11, "C144": -0.04, "C147": -0.06, "C148": -0.07, "C149": -0.19}, "gap_eV": {"r²SCAN+rVV10": 2.05, "HSE06-D3(BJ)": 2.94}, "dipole_e_Å": 0.05, "other_bonds_since_the_reactants": "N102–Ru142 formed"}, {"state": "the path's end", "is": "a minimum", "energy_eV": 1.46, "lengths_Å": {"H139–C143": 1.09, "Ru142–Si91": 2.38, "Si91–H139": 4.24, "Ru142–C143": 3.32, "Ru142–C144": 4.43, "Ru142–C147": 4.34, "Ru142–C148": 3.17, "Ru142–C149": 2.25}, "bonded_neighbours_Å": {"Si91": "N104 1.75, N94 1.79, N76 1.80, Ru142 2.38", "H139": "C143 1.09", "Ru142": "H158 1.84, C163 2.15, C164 2.16, C160 2.21, C149 2.25, C165 2.29, C159 2.29, N102 2.37, Si91 2.38", "C143": "H139 1.09, H150 1.10, C144 1.50, C149 1.51", "C144": "C147 1.35, C145 1.49, C143 1.50", "C147": "H156 1.08, C144 1.35, C148 1.45", "C148": "H157 1.08, C149 1.37, C147 1.45", "C149": "H158 1.15, C148 1.37, C143 1.51, Ru142 2.25"}, "bader_charges_e": {"Si91": 2.35, "H139": 0.04, "Ru142": 0.35, "C143": 0.01, "C144": -0.04, "C147": -0.05, "C148": -0.06, "C149": -0.15}, "gap_eV": {"r²SCAN+rVV10": 2.17, "HSE06-D3(BJ)": 3.08}, "dipole_e_Å": 0.19, "other_bonds_since_the_reactants": "N102–Ru142 and Ru142–H158 formed"}, {"state": "the surface after the step", "is": "a minimum", "lengths_Å": {"Ru142–Si91": 2.36}, "bonded_neighbours_Å": {"Si91": "N104 1.75, N94 1.77, N76 1.79, Ru142 2.36", "Ru142": "C159 2.09, C160 2.12, C163 2.14, C164 2.22, C165 2.24, N102 2.23, Si91 2.36"}, "bader_charges_e": {"Si91": 2.29, "Ru142": 0.32}, "gap_eV": {"r²SCAN+rVV10": 1.87, "HSE06-D3(BJ)": 2.94}, "band_edges_from_the_vacuum_eV": {"r²SCAN+rVV10": {"highest_filled": -4.33, "lowest_empty": -2.47}, "HSE06-D3(BJ)": {"highest_filled": -4.87, "lowest_empty": -1.93}}, "dipole_e_Å": -0.03, "other_bonds_since_the_reactants": "N102–Ru142 formed"}, {"state": "the leaving gas", "is": "a molecule of C₇H₁₀", "lengths_Å": {"H139–C143": 1.1}, "bonded_neighbours_Å": {"H139": "C143 1.10", "C143": "H139 1.10, H150 1.10, C149 1.50, C144 1.50", "C144": "C147 1.35, C145 1.49, C143 1.50", "C147": "H156 1.08, C144 1.35, C148 1.46", "C148": "H157 1.08, C149 1.35, C147 1.46", "C149": "H158 1.08, C148 1.35, C143 1.50"}, "bader_charges_e": {"H139": 0.02, "C143": 0.01, "C144": -0.04, "C147": -0.05, "C148": -0.04, "C149": -0.05}, "homo_lumo_gap_eV": {"r²SCAN+rVV10": 3.97, "HSE06-D3(BJ)": 4.78}}], "vibrations_at_its_top": {"method": "r²SCAN+rVV10, harmonic, with imaginary wavenumbers written as negative", "moving_atoms": "C14H20NRuSi", "zero_point_energy_less_the_reactants_eV": -0.07, "wavenumbers_per_cm": [3425, 3254, 3244, 3228, 3213, 3204, 3176, 3154, 3145, 3100, 3097, 3096, 3089, 3078, 3020, 3019, 3017, 2995, 2970, 1601, 1518, 1503, 1502, 1495, 1490, 1486, 1478, 1464, 1453, 1443, 1401, 1399, 1394, 1381, 1378, 1376, 1343, 1334, 1288, 1286, 1268, 1252, 1226, 1225, 1150, 1135, 1099, 1089, 1087, 1086, 1075, 1073, 1068, 1060, 1030, 1003, 989, 985, 921, 918, 907, 899, 895, 864, 852, 836, 833, 802, 793, 787, 776, 732, 726, 710, 650, 639, 620, 600, 588, 578, 540, 521, 504, 477, 435, 427, 416, 406, 379, 336, 321, 294, 276, 249, 235, 216, 199, 176, 166, 154, 135, 115, 100, 95, 81, 75, 67, 60, 41, 36, -733]}, "positions_Å": {"saddle 3": "N76 0.22 5.24 11.57; Si91 1.03 5.22 13.17; N94 2.14 3.82 13.19; N104 2.18 6.51 12.94; H139 0.15 4.27 15.65; Ru142 -0.48 5.70 14.97; C143 -0.75 3.14 15.86; C144 -1.16 2.86 17.19; C145 -0.36 2.08 18.19; C146 -0.60 2.48 19.64; C147 -2.48 3.33 17.34; C148 -2.93 3.89 16.14; C149 -1.89 3.81 15.18; H150 -0.02 2.49 15.39; H151 -0.59 1.01 18.08; H152 0.71 2.17 17.95; H153 -0.38 3.53 19.81; H154 0.02 1.89 20.32; H155 -1.65 2.31 19.92; H156 -3.06 3.28 18.25; H157 -3.90 4.34 15.98; H158 -2.04 3.76 14.11; C159 -0.85 6.31 17.11; C160 0.56 6.10 16.88; C161 1.44 5.21 17.69; C162 2.69 4.72 16.95; C163 0.96 7.05 15.90; C164 -0.18 7.78 15.48; C165 -1.31 7.33 16.28; H166 -1.46 5.69 17.76; H167 1.74 5.76 18.59; H168 0.85 4.36 18.03; H169 3.33 5.56 16.65; H170 2.42 4.18 16.05; H171 3.28 4.07 17.59; H172 1.97 7.21 15.56; H173 -0.19 8.55 14.74; H174 -2.32 7.70 16.21", "the surface after the step": "N76 0.22 5.21 11.53; Si91 1.03 5.20 13.12; N94 2.14 3.82 13.17; N102 -1.96 6.23 13.02; N104 2.14 6.54 12.94; Ru142 -0.54 5.93 14.72; C159 -1.52 4.72 16.12; C160 -0.10 4.71 16.40; C161 0.76 3.49 16.52; C162 2.25 3.79 16.63; C163 0.26 6.06 16.70; C164 -0.94 6.86 16.69; C165 -2.04 6.04 16.39; H166 -2.11 3.84 15.90; H167 0.43 2.94 17.41; H168 0.57 2.82 15.68; H169 2.47 4.32 17.56; H170 2.58 4.41 15.80; H171 2.83 2.87 16.62; H172 1.25 6.41 16.97; H173 -0.98 7.93 16.85; H174 -3.06 6.36 16.27"}}, {"sort": "exchange of its EtCp with the face's N–H", "equation": "N–H* + Ru(EtCp)₂ → N–Ru(EtCp)* + EtCpH", "reacting_bonds": {"where_the_path's_search_began": "at an NH bonded to two Si, with that group's own hydrogen, from a start that also touches an NH bonded to two Si", "bonds_to_form": ["H127–C159", "Ru142–N103"], "bonds_to_break": ["N103–H127"], "pairs_that_the_search_drew_together": ["Ru142–N99"], "bonds_free_to_break_or_stay": ["Ru142–C159", "Ru142–C160", "Ru142–C163", "Ru142–C164", "Ru142–C165"]}, "outcome": "Three saddles were found on the path.", "doubts": ["Some of these results are doubtful; see the notes after them."], "values": [{"quantity": "barrier, from the bound molecule to the highest saddle", "eV": {"r²SCAN+rVV10": 3.08, "HSE06-D3(BJ)": 3.26, "optB88-vdW": 2.89, "rev-vdW-DF2": 2.96, "ωB97M-V": 3.51}, "agreement": "The slab's 5 methods with dispersion span 0.62 eV, or 20% of r²SCAN+rVV10's value."}, {"quantity": "energy of the highest saddle, from the reactants apart", "eV": {"r²SCAN+rVV10": 2.33, "HSE06-D3(BJ)": 2.33, "optB88-vdW": 1.96, "rev-vdW-DF2": 2.27, "ωB97M-V": 2.62}, "agreement": "The slab's 5 methods with dispersion agree on the sign, and span 0.66 eV, or 28% of r²SCAN+rVV10's value."}, {"quantity": "energy of the path's last minimum, from the reactants apart. It lies near or above the products apart, and no barrier between the two is known", "eV": {"r²SCAN+rVV10": 1.96, "HSE06-D3(BJ)": 1.99, "optB88-vdW": 1.57, "rev-vdW-DF2": 1.93, "ωB97M-V": 2.36}, "agreement": "The slab's 5 methods with dispersion agree on the sign, and span 0.79 eV, or 40% of r²SCAN+rVV10's value."}, {"quantity": "reaction energy with the by-product in the gas, from the reactants apart", "eV": {"r²SCAN+rVV10": 1.54, "HSE06-D3(BJ)": 1.48, "optB88-vdW": 1.26, "rev-vdW-DF2": 1.42, "ωB97M-V": 1.73}, "agreement": "The slab's 5 methods with dispersion agree on the sign, and span 0.47 eV, or 31% of r²SCAN+rVV10's value."}], "notes": ["Where two minima follow each other on the path, the saddle between them wasn't located. They can differ in conformation or in bonding."], "states": [{"state": "saddle 2", "is": "a saddle", "energy_eV": 2.33, "lengths_Å": {"H127–C159": 2.37, "Ru142–N103": 2.31, "N103–H127": 1.57, "Ru142–N99": 4.0, "Ru142–C159": 2.22, "Ru142–C160": 2.21, "Ru142–C163": 2.17, "Ru142–C164": 2.16, "Ru142–C165": 2.18}, "angles_deg": {"N103–H127–C159": 150, "Ru142–C159–H127": 41, "H127–N103–Ru142": 44, "C159–Ru142–N103": 114, "C160–Ru142–N103": 147, "C163–Ru142–N103": 165, "C164–Ru142–N103": 127, "C165–Ru142–N103": 105}, "imaginary_wavenumber_per_cm": 803, "bonded_neighbours_Å": {"N99": "H132 1.01, Si85 1.70, Si72 1.72", "N103": "Si93 1.70, Si67 1.71, Ru142 2.31", "H127": "Ru142 1.60", "Ru142": "H127 1.60, H133 1.76, C164 2.16, C163 2.17, C165 2.18, C160 2.21, C159 2.22, C148 2.22, N103 2.31", "C159": "H166 1.08, C160 1.43, C165 1.43, Ru142 2.22", "C160": "C159 1.43, C163 1.43, C161 1.50, Ru142 2.21", "C163": "H172 1.08, C160 1.43, C164 1.43, Ru142 2.17", "C164": "H173 1.08, C165 1.42, C163 1.43, Ru142 2.16", "C165": "H174 1.08, C164 1.42, C159 1.43, Ru142 2.18"}, "bader_charges_e": {"N99": -2.01, "N103": -2.05, "H127": 0.1, "Ru142": 0.72, "C159": -0.1, "C160": -0.08, "C163": -0.12, "C164": -0.08, "C165": -0.1}, "gap_eV": {"r²SCAN+rVV10": 2.5, "HSE06-D3(BJ)": 3.43}, "dipole_e_Å": 0.1, "other_bonds_since_the_reactants": "H133–Ru142 formed, and Ru142–C143, Ru142–C144, Ru142–C147 and Ru142–C149 parted"}, {"state": "the path's end", "is": "a minimum", "energy_eV": 1.96, "lengths_Å": {"H127–C159": 1.09, "Ru142–N103": 2.11, "N103–H127": 3.5, "Ru142–N99": 3.93, "Ru142–C159": 2.58, "Ru142–C160": 2.14, "Ru142–C163": 2.17, "Ru142–C164": 2.16, "Ru142–C165": 2.16}, "bonded_neighbours_Å": {"N99": "H132 1.01, Si85 1.70, Si72 1.72", "N103": "Si93 1.70, Si67 1.71, Ru142 2.11", "H127": "C159 1.09", "Ru142": "H133 1.80, N103 2.11, C148 2.13, C160 2.14, C165 2.16, C164 2.16, C163 2.17", "C159": "H127 1.09, H166 1.11, C165 1.52, C160 1.52", "C160": "C163 1.43, C161 1.50, C159 1.52, Ru142 2.14", "C163": "H172 1.08, C160 1.43, C164 1.43, Ru142 2.17", "C164": "H173 1.08, C165 1.41, C163 1.43, Ru142 2.16", "C165": "H174 1.08, C164 1.41, C159 1.52, Ru142 2.16"}, "bader_charges_e": {"N99": -2.01, "N103": -2.14, "H127": -0.02, "Ru142": 0.83, "C159": 0.04, "C160": -0.09, "C163": -0.12, "C164": -0.08, "C165": -0.13}, "gap_eV": {"r²SCAN+rVV10": 1.69, "HSE06-D3(BJ)": 2.74}, "dipole_e_Å": 0.22, "other_bonds_since_the_reactants": "H133–Ru142 formed, and Ru142–C143, Ru142–C144, Ru142–C147 and Ru142–C149 parted"}, {"state": "the surface after the step", "is": "a minimum", "lengths_Å": {"Ru142–N103": 1.98, "Ru142–N99": 3.35}, "bonded_neighbours_Å": {"N99": "H132 1.01, Si72 1.72, Si85 1.73", "N103": "Si93 1.72, Si67 1.74, Ru142 1.98", "Ru142": "H133 1.62, N103 1.98, C144 2.17, C149 2.20, C143 2.20, C147 2.21, C148 2.21, Si85 2.43"}, "bader_charges_e": {"N99": -1.97, "N103": -2.01, "Ru142": 0.56}, "gap_eV": {"r²SCAN+rVV10": 1.95, "HSE06-D3(BJ)": 3.11}, "band_edges_from_the_vacuum_eV": {"r²SCAN+rVV10": {"highest_filled": -4.66, "lowest_empty": -2.71}, "HSE06-D3(BJ)": {"highest_filled": -5.34, "lowest_empty": -2.23}}, "dipole_e_Å": 0.28, "other_bonds_since_the_reactants": "Si85–Ru142 and H133–Ru142 formed, and Si85–H133 parted"}], "notes_on_the_results": {"doubts": ["By the surface after the step, Si85–H133 parted too. The energies include that."]}}], "rates": {"about": "Rates are by transition-state theory, from each named method's energies on r²SCAN+rVV10's structures, with a value for each temperature. The spread is the range of the methods' logarithms. rev-vdW-DF2 and optB88-vdW are close kin, so their agreement shows little. Gases are ideal, with their translation, rigid rotation, symmetry number and spin. Calculated vibrations are r²SCAN+rVV10's harmonic ones, of the whole molecule and of the surface's light atoms that it engages. A small imaginary one counts as real, and any under 50 cm⁻¹ is raised to that. Estimated vibrations come from a rule of ours, which turns a gas's rigid motions into soft vibrations and is fitted to calculated ones, so their prefactors are only typical ones. On 919 calculated states, most of them outside that fit, it misses the free energy's thermal part by 12% on average (about 13-fold in a rate at 280 °C), and by far more with bulky ligands, so it's shifted to match a like calculated state where there is one. Every site is taken to cover 0.2 nm², to match the calculated one, to ignore its neighbours and to trap each molecule that strikes it while it's empty. Desorption follows from that by detailed balance. “At once” marks a constant over kT/h, about 10¹³ s⁻¹, where this theory fails and no spread is given. A reaction's rate is how fast an unreacted site is converted for good, if that were its only reaction. A product can fall back until its by-product leaves, or until a further step uses it up, which is assumed to take a second. Only the time that a site spends unreacted is counted, so a rate can exceed that step's. The rate includes the wait for a molecule, so it can't exceed the collisions, and methods that all reach that limit may still differ on the barrier. Tunnelling, other conformers and a weakly bound molecule's free gliding are left out, so the spread isn't the whole error. These are single steps on an ideal face, and not rates of growth.", "celsius": [150, 250, 350, 450], "gas_pressure_Pa": 10, "log10_collisions_with_a_site_per_second": [4.2, 4.1, 4.1, 4.1], "the_whole_molecule": {"vibrations": "calculated", "entropy_of_adsorption_J_per_mol_K_at_250_C_and_1_bar": -181, "desorption": {"log10_prefactor_per_second_at_250_C": 17.4, "arrhenius_activation_energy_eV_at_250_C": {"r²SCAN+rVV10": 0.64, "rev-vdW-DF2": 0.57, "optB88-vdW": 0.82, "HSE06-D3(BJ)": 0.82, "ωB97M-V": 0.78}, "log10_rate_constant_per_second": {"r²SCAN+rVV10": [9.7, 11.2, 12.2, 12.9], "rev-vdW-DF2": [10.5, 11.8, 12.7, "at once"], "optB88-vdW": [7.5, 9.4, 10.7, 11.6], "HSE06-D3(BJ)": [7.5, 9.4, 10.7, 11.6], "ωB97M-V": [8.0, 9.9, 11.0, 11.9], "spread": [3.0, 2.4, 2.0, null]}}, "log10_share_of_sites_taken_if_it_did_not_react": {"r²SCAN+rVV10": [-5.6, -7.1, -8.1, -8.8], "rev-vdW-DF2": [-6.3, -7.7, -8.6, -9.3], "optB88-vdW": [-3.4, -5.3, -6.6, -7.5], "HSE06-D3(BJ)": [-3.4, -5.3, -6.6, -7.5], "ωB97M-V": [-3.9, -5.7, -6.9, -7.8], "spread": [2.9, 2.4, 2.0, 1.8]}}, "reactions": [{"equation": "Si–H* + Ru(EtCp)₂ → Si–Ru(EtCp)* + EtCpH", "vibrations": "calculated", "over_its_transition_state_from_the_bound_molecule": {"log10_prefactor_per_second_at_250_C": 12.6, "arrhenius_activation_energy_eV_at_250_C": {"r²SCAN+rVV10": 2.63, "rev-vdW-DF2": 2.52, "optB88-vdW": 2.54, "HSE06-D3(BJ)": 2.81, "ωB97M-V": 3.13}, "log10_rate_constant_per_second": {"r²SCAN+rVV10": [-18.8, -12.8, -8.7, -5.8], "rev-vdW-DF2": [-17.5, -11.8, -7.9, -5.0], "optB88-vdW": [-17.6, -11.9, -7.9, -5.1], "HSE06-D3(BJ)": [-20.8, -14.5, -10.1, -7.0], "ωB97M-V": [-24.7, -17.6, -12.7, -9.2], "spread": [7.2, 5.8, 4.8, 4.2]}}, "log10_reverse_rate_constant_per_second": {"r²SCAN+rVV10": [7.8, 8.7, 9.3, 9.8], "rev-vdW-DF2": [7.9, 8.8, 9.4, 9.9], "optB88-vdW": [7.4, 8.4, 9.1, 9.6], "HSE06-D3(BJ)": [6.1, 7.4, 8.2, 8.8], "ωB97M-V": [4.6, 6.1, 7.2, 8.0], "spread": [3.3, 2.7, 2.2, 1.9]}, "desorption_of_its_by_product": {"log10_rate_constant_per_second": {"r²SCAN+rVV10": [12.8, "at once", "at once", "at once"], "rev-vdW-DF2": ["at once", "at once", "at once", "at once"], "optB88-vdW": [12.3, "at once", "at once", "at once"], "HSE06-D3(BJ)": ["at once", "at once", "at once", "at once"], "ωB97M-V": ["at once", "at once", "at once", "at once"]}}, "log10_chance_that_a_colliding_molecule_reacts_before_it_leaves": {"r²SCAN+rVV10": [-28.5, -24.0, -20.9, -18.7], "rev-vdW-DF2": [-28.0, -23.6, -20.6, -18.3], "optB88-vdW": [-25.2, -21.3, -18.6, -16.7], "HSE06-D3(BJ)": [-28.4, -23.9, -20.8, -18.6], "ωB97M-V": [-32.7, -27.4, -23.8, -21.1], "spread": [7.5, 6.1, 5.2, 4.4]}, "log10_rate_per_site_per_second_if_it_were_the_only_reaction": {"r²SCAN+rVV10": [-24.4, -19.9, -16.8, -14.6], "rev-vdW-DF2": [-23.8, -19.5, -16.5, -14.3], "optB88-vdW": [-21.0, -17.2, -14.5, -12.6], "HSE06-D3(BJ)": [-24.2, -19.8, -16.7, -14.5], "ωB97M-V": [-28.6, -23.3, -19.7, -17.1], "spread": [7.6, 6.1, 5.2, 4.5]}}, {"equation": "N–H* + Ru(EtCp)₂ → N–Ru(EtCp)* + EtCpH", "vibrations": "calculated and estimated", "over_its_transition_state_from_the_bound_molecule": {"log10_prefactor_per_second_at_250_C": 12.6, "log10_rate_constant_per_second": {"r²SCAN+rVV10": [-23.4, -16.5, -11.9, -8.5], "rev-vdW-DF2": [-22.0, -15.4, -10.9, -7.7], "optB88-vdW": [-21.2, -14.8, -10.4, -7.2], "HSE06-D3(BJ)": [-25.7, -18.4, -13.4, -9.8], "ωB97M-V": [-28.6, -20.7, -15.4, -11.5], "spread": [7.4, 5.9, 5.0, 4.3]}}, "log10_rate_per_site_per_second_if_it_were_the_only_reaction": {"r²SCAN+rVV10": [-29.0, -23.6, -20.0, -17.3], "rev-vdW-DF2": [-28.3, -23.1, -19.5, -16.9], "optB88-vdW": [-24.6, -20.1, -17.0, -14.7], "HSE06-D3(BJ)": [-29.0, -23.7, -20.0, -17.3], "ωB97M-V": [-32.4, -26.4, -22.3, -19.3], "spread": [7.8, 6.3, 5.3, 4.6]}}]}, "run_times": ["placing of the adsorbate's starts, by geometry alone: 8 s on 4 vCPUs (Intel Xeon).", "relaxations with a learned potential, and not DFT, 2 runs (174 atoms): 2 to 64 s each on one shared H100.", "anneals by molecular dynamics, and relaxations with a learned potential, and not DFT, 3 runs (157 to 174 atoms): 44 to 80 s each on one shared H100.", "search for poses with the learned potential PET-MAD-S 1.6.0 and D3 (174 atoms): 2,044 s on 16 vCPUs (Intel Xeon).", "r²SCAN+rVV10 relaxation, with the learned potential PET-MAD choosing the steps, 13 runs (141 to 174 atoms): 42 to 406 s each on 16 vCPUs (AMD EPYC, Intel Xeon).", "r²SCAN+rVV10 single point, with a search for lower electronic states, 24 runs (141 to 174 atoms): 55 to 575 s each on 16 vCPUs (AMD EPYC, Intel Xeon).", "r²SCAN+rVV10 relaxation of a molecule in the DFT code, with the learned potential PET-MAD choosing the steps (33 atoms): 253 s on 16 vCPUs (AMD EPYC).", "r²SCAN+rVV10 single point of a molecule in the DFT code, with a search for lower electronic states (33 atoms): 33 s on 16 vCPUs (AMD EPYC).", "search for the step's paths with the learned potential PET-MAD and D3(BJ), 2 runs (174 atoms): 13,317 to 13,344 s each on 16 vCPUs (AMD EPYC).", "first guesses at the step's saddles with the learned potential PET-MAD and D3(BJ), 2 runs (174 atoms): 804 to 1,213 s each on 16 vCPUs (AMD EPYC).", "searches for saddles and their ends with a learned potential, and not DFT, 6 runs (174 atoms): 14 to 586 s each on one shared H100.", "turning groups about their bonds, with no energies, 2 runs: 4 to 5 s each on 4 vCPUs (AMD EPYC).", "checks of the proposed structures with the learned potential PET-MAD and D3(BJ), 2 runs (174 atoms): 323 to 1,017 s each on 8 vCPUs (AMD EPYC, Intel Xeon).", "r²SCAN+rVV10 search for saddles and their ends in the DFT code, with the learned potential PET-MAD choosing the steps, 2 runs (174 atoms): 4,719 to 8,209 s each on 32 vCPUs (Intel Xeon).", "r²SCAN+rVV10 search for saddles and their ends in the DFT code, with the learned potential PET-MAD choosing the steps, 4 runs (174 atoms): 1,782 to 3,251 s each on 16 vCPUs (Intel Xeon).", "r²SCAN+rVV10 relaxation of a molecule in the DFT code, with the learned potential PET-MAD choosing the steps, 2 runs (17 atoms): 30 to 75 s each on 8 vCPUs (AMD EPYC, Intel Xeon).", "r²SCAN+rVV10 single point of a molecule in the DFT code, with a search for lower electronic states, 2 runs (17 atoms): 47 to 106 s each on 8 vCPUs (AMD EPYC, Intel Xeon).", "rev-vdW-DF2 single point of a molecule in the DFT code, with a search for lower electronic states (33 atoms): 31 s on 16 vCPUs (Intel Xeon).", "optB88-vdW single point of a molecule in the DFT code, with a search for lower electronic states (33 atoms): 23 s on 16 vCPUs (AMD EPYC).", "HSE06-D3(BJ) single point of a molecule in the DFT code, with a search for lower electronic states (33 atoms): 11 s on one H200.", "ωB97M-V single point of a molecule in the DFT code, with a search for lower electronic states (33 atoms): 17 s on one H200.", "rev-vdW-DF2 single point of a molecule in the DFT code, with a search for lower electronic states, 2 runs (17 atoms): 56 to 71 s each on 8 vCPUs (Intel Xeon).", "optB88-vdW single point of a molecule in the DFT code, with a search for lower electronic states, 2 runs (17 atoms): 57 to 71 s each on 8 vCPUs (Intel Xeon).", "HSE06-D3(BJ) single point of a molecule in the DFT code, with a search for lower electronic states, 2 runs (17 atoms): 74 to 92 s each on 8 vCPUs (Intel Xeon).", "ωB97M-V single point of a molecule in the DFT code, with a search for lower electronic states, 2 runs (17 atoms): 181 to 204 s each on 8 vCPUs (Intel Xeon).", "rev-vdW-DF2 single point, with a search for lower electronic states, 2 runs (141 to 174 atoms): 105 to 130 s each on 16 vCPUs (Intel Xeon).", "optB88-vdW single point, with a search for lower electronic states, 2 runs (141 to 174 atoms): 61 to 152 s each on 16 vCPUs (Intel Xeon).", "HSE06-D3(BJ) single point, with a search for lower electronic states, 2 runs (141 to 174 atoms): 206 to 527 s each on 16 vCPUs (Intel Xeon).", "ωB97M-V single point, with a search for lower electronic states, 2 runs (141 to 174 atoms): 958 to 2,360 s each on 16 vCPUs (Intel Xeon).", "rev-vdW-DF2 single points on 6 structures in the DFT code, with a search for lower electronic states, 2 runs (174 atoms): 467 to 772 s each on 16 vCPUs (AMD EPYC, Intel Xeon).", "optB88-vdW single points on 6 structures in the DFT code, with a search for lower electronic states, 2 runs (174 atoms): 589 to 609 s each on 16 vCPUs (Intel Xeon).", "HSE06-D3(BJ) single points on 6 structures in the DFT code, with a search for lower electronic states, 2 runs (174 atoms): 1,363 to 1,446 s each on 16 vCPUs (AMD EPYC).", "ωB97M-V single points on 6 structures in the DFT code, with a search for lower electronic states, 2 runs (174 atoms): 6,498 to 24,530 s each on 16 vCPUs (AMD EPYC, Intel Xeon).", "r²SCAN+rVV10 force constants by finite differences in the DFT code, 13 runs (33 to 174 atoms): 500 to 3,281 s each on 16 vCPUs (AMD EPYC, Intel Xeon).", "r²SCAN+rVV10 force constants by finite differences in the DFT code (17 atoms): 1,046 s on 8 vCPUs (Intel Xeon)."]}